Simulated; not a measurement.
{"formula": "SrLa2ZnO5", "space_group": "I4/mcm", "property": "elastic stiffness", "method": {"name": "r²SCAN, from the stresses under strains of about 1% with the atoms relaxed, at 0 K", "program": "dft", "known_error": "In our tests of r²SCAN on semiconductors and insulators without moments, the bulk modulus was typically 6% from the measured one (167 crystals), and the shear modulus 4%, mostly too high (57)."}, "notes": ["The constants are the independent ones, in Voigt's notation, with x along a and y in the plane of a and b.", "The first three moduli are a polycrystal's, as Hill's means of Reuss's and Voigt's bounds, and they give the sound speeds and the Debye temperature. The hydrostatic bulk modulus is a single crystal's, in the limit of zero pressure. The minimum conductivity is Cahill's estimate of what vibrations alone would carry in the same solid fully disordered, at high temperature, and isn't the crystal's.", "An elastically stable crystal can still have unstable vibrations.", "The remaining notes are on the crystal's structure and ground state.", "The gap in r²SCAN is typically 20 to 30% too narrow, by our tests."], "structure": {"cell": {"a": 6.839, "c": 11.403}, "sites": [["Sr", "4a", 0, 0, 0.25], ["La", "8h", 0.1732, 0.6732, 0], ["Zn", "4b", 0, 0.5, 0.25], ["O", "4c", 0, 0, 0], ["O", "16l", 0.1494, 0.6494, 0.3632]], "relaxed_in": "r²SCAN", "starting_structure": "a calculated one from the Alexandria database"}, "values": {"bulk_modulus_GPa": 113, "shear_modulus_GPa": 49.6, "young_modulus_GPa": 130, "poisson_ratio": 0.31, "elastically_stable": true, "elastic_constants_GPa": {"C11": 184, "C12": 76.8, "C13": 74.6, "C33": 194, "C44": 40.7, "C66": 58.5}, "density_g_per_cm3": 6.36, "hydrostatic_bulk_modulus_GPa": 113, "bulk_modulus_bounds_GPa": [113, 113], "shear_modulus_bounds_GPa": [49.0, 50.3], "universal_anisotropy_index": 0.14, "bulk_over_shear_modulus": 2.27, "young_moduli_along_x_y_z_GPa": [140, 140, 151], "linear_compressibilities_along_x_y_z_per_TPa": [3.03, 3.03, 2.82], "longitudinal_sound_speed_km_per_s": 5.3, "transverse_sound_speed_km_per_s": 2.79, "mean_sound_speed_km_per_s": 3.12, "debye_temperature_K": 379, "minimum_lattice_thermal_conductivity_W_per_m_K": 1.0}, "ground_state": {"method": "r²SCAN", "program": "dft", "energy_above_hull_meV_per_atom": 36, "magnetic_order": "none"}, "run_times": {"this_property": ["r²SCAN relaxation in a fixed cell for the elastic constants, 5 runs (18 atoms, 75 k-points): from 5 s (1 step) to 18 s (7 steps) on 16 vCPUs (AMD EPYC), summing to 64 s."]}}